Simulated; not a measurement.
{"title": "Cl* + H* → HCl(g), at two top atoms that face each other across a trough (Ga–Cl and N–H) on GaN(10-10)", "sort": "recombinative desorption", "process": "epitaxy on GaN from the vapour, or its doping, pretreatment or contamination", "equation": "Cl* + H* → HCl(g)", "surface": "GaN(10-10): the unreconstructed m-plane. It is clean but for the reacting site. The site is two top atoms that face each other across a trough (Ga and N), of which the first bears Cl and the second H. In the equation, * marks a group on the surface.", "series": [{"series": "recombinative desorption, as the reaction changes (crystal: GaN; face: (10-10); cover of the other sites: none; site: two top atoms that face each other across a trough)", "what_changes": "the reaction", "here": "Cl* + H* → HCl(g), at two top atoms that face each other across a trough (Ga–Cl and N–H)"}, {"series": "recombinative desorption, as the site changes (reaction: Cl* + H* → HCl(g); crystal: GaN; face: (10-10); cover of the other sites: none)", "what_changes": "the site", "here": "at two top atoms that face each other across a trough (Ga–Cl and N–H)"}, {"series": "recombinative desorption, as the crystal changes (reaction: Cl* + H* → HCl(g); face: (10-10); cover of the other sites: none; site: two top atoms that face each other across a trough)", "what_changes": "the crystal", "here": "GaN, at two top atoms that face each other across a trough (Ga–Cl and N–H)"}], "method": {"slab": "The slab has 6 atomic layers, and was built at the bulk's r²SCAN+rVV10 lattice constants. Its lowest two layers are held, as is the underside's ending of H. The top's reconstruction and cover were chosen, and weren't tested against others. For this record DFT relaxed all but the 48 held atoms of the slab's 114 (Ga₄₈N₄₈H₁₇Cl), in a periodic cell of 12.71 by 10.35 Å at 90° (1.32 nm²) that is 22.5 Å high.", "dft": "Plane-wave PAW DFT in our DFT code, with a cutoff of 510 eV (around which the plane waves fade out), a 2×2 mesh of k-points shifted from Γ by 0.5 and 0.5 of a step, Gaussian smearing of 0.02 eV and a dipole correction. Each gas is one molecule in a box, at the same cutoff. Structures were converged on r²SCAN+rVV10's own forces, to 0.03 eV/Å unless a doubt says otherwise, by our optimiser, in which a learned potential only chooses the next point. Each energy is then a single point with a search for lower electronic states, magnetic ones included. The values in HSE06-D3(BJ), rev-vdW-DF2, RPBE and ωB97M-V are such single points on r²SCAN+rVV10's structures, and not those methods' own minima or saddles. RPBE has no dispersion term, so can put a state that dispersion binds, as it does a large adsorbed molecule, far too high.", "search": "Paths were searched with the potential PET-MAD (PET-MAD-S 1.6, learned from r²SCAN without spin), with D3(BJ) added. From 1 choice of reacting atoms it relaxed 80 poses with the bonds half made, tried to climb from 1 of them to saddles, and drove the bonds from 10 other starts, and found 10 paths, repeats included. One of the lowest paths was then tried in DFT. A lower path, or another reaction altogether, may exist.", "zero_point_terms": "They are harmonic, from the vibrations of 10 atoms at and around the reacting bonds, with all the others held. Each is for r²SCAN+rVV10's own states, and needn't suit a method whose value is between others."}, "known_errors": ["This sort of step missed our check against measurements. Against 6 measured barriers to the desorption of H₂ from Si, Ge and diamond, and of HCl and HBr from Ge, with zero-point terms added and the lowest of our mechanisms for each, r²SCAN+rVV10 was off by 0.33 eV on average (15% of their mean size), and too high in 4. On the same structures the error was 0.34 eV (15%) in HSE06-D3(BJ), 0.43 eV (19%) in rev-vdW-DF2, 0.49 eV (21%) in RPBE. Of 8 differences over 0.3 eV between those cases, r²SCAN+rVV10 had the right sign in 8, and was off by 0.63 eV (39%) on average. Most of the references rest on desorption peaks with an assumed prefactor, and are uncertain by about 15%. The largest misses, on diamond, are each for one mechanism. ", "In 94 random steps of this kind, a second search with two to four times the tries found a path more than 0.1 eV lower, or one with no barrier, in 6, where barriers averaged 1.0 eV. Six slower ones hadn't ended, and neither search can find a mechanism that wasn't among its routes.", "On our structures, mostly of non-metals, VASP's single points repeated 133 of r²SCAN+rVV10's barriers to 0.008 eV on average (1% of their mean size), and 159 reaction energies to 0.012 eV (1%). A finer k-mesh moved such values by under 0.01 eV on average (under 1%), and by 0.17 eV at most.", "Energies are electronic ones, extrapolated to no smearing, with no zero-point, thermal or entropy terms and no spin–orbit coupling. They hold for this slab and coverage, and the slab's size wasn't varied for this case."], "reacting_bonds": {"site_and_mechanism": "the two groups join and leave", "bonds_to_form": ["Cl114–H113"], "bonds_to_break": ["N14–H113"], "bonds_free_to_break_or_stay": ["Ga2–Cl114"]}, "outcome": "No saddle was found. The atoms were dragged into the product's bonding, and fell out of it when they were let go. So as far as it was followed, the step needs only the rise to the products apart. The rest of the way to the gas wasn't calculated.", "values": [{"quantity": "rise with no saddle", "definition": "The energy of the products apart less that of the surface before the step. r²SCAN+rVV10 found no saddle on the way. The other methods didn't test for one.", "eV": {"r²SCAN+rVV10": 2.87, "HSE06-D3(BJ)": 2.95, "rev-vdW-DF2": 2.62, "RPBE": 2.23, "ωB97M-V": 2.91}, "agreement": "The slab's 4 methods with dispersion span 0.33 eV, or 11% of r²SCAN+rVV10's value.", "zero_point_term_to_add_eV": {"r²SCAN+rVV10": -0.16}}, {"quantity": "reaction energy", "definition": "The energy of the products apart less that of the surface before the step. It's negative where the step releases energy. The surface after is the lowest of 2 relaxed forms.", "eV": {"r²SCAN+rVV10": 2.87, "HSE06-D3(BJ)": 2.95, "rev-vdW-DF2": 2.62, "RPBE": 2.23, "ωB97M-V": 2.91}, "agreement": "The slab's 4 methods with dispersion agree on the sign, and span 0.33 eV, or 11% of r²SCAN+rVV10's value. RPBE, without dispersion, has the same sign as r²SCAN+rVV10.", "zero_point_term_to_add_eV": {"r²SCAN+rVV10": -0.16}}], "states": {"about": "All of these are r²SCAN+rVV10's, unless a key names another method. An atom's number is its place in the cell, and a bonded neighbour is any atom within about 1.3 times the sum of the covalent radii, which at a saddle can be a mere contact. Energies count from the surface before the step, with any arriving gas far away. Stiff vibrations are the harmonic ones above 1300 cm⁻¹, of the atoms around the reacting bonds alone. A slab's gap and edges are those of the whole thin slab at its k-points, surface states and underside included, so they aren't the material's own. Those points omit Γ, so they can overstate even the slab's gap, and serve only to compare states. Where a molecule has no bound empty level, its LUMO is a state of its box. The dipole is the whole cell's, and is positive where its positive end is on top.", "in_order": [{"state": "the surface before the step", "is": "a minimum", "energy_eV": 0.0, "lengths_Å": {"Cl114–H113": 2.41, "N14–H113": 1.02, "Ga2–Cl114": 2.21}, "stiff_vibrations_per_cm": [3373], "bonded_neighbours_Å": {"Ga2": "N6 1.86, N23 1.99, N22 1.99, Cl114 2.21", "N14": "H113 1.02, Ga10 1.88, Ga19 1.97, Ga18 1.97", "H113": "N14 1.02", "Cl114": "Ga2 2.21"}, "bader_charges_e": {"Ga2": 1.66, "N14": -1.5, "H113": 0.43, "Cl114": -0.66}, "gap_eV": {"r²SCAN+rVV10": 2.26, "HSE06-D3(BJ)": 3.1}, "band_edges_from_the_vacuum_eV": {"r²SCAN+rVV10": {"highest_filled": -5.89, "lowest_empty": -3.64}, "HSE06-D3(BJ)": {"highest_filled": -6.34, "lowest_empty": -3.24}}, "dipole_e_Å": -0.11}, {"state": "the path's start", "is": "a minimum", "energy_eV": 0.0, "lengths_Å": {"Cl114–H113": 2.41, "N14–H113": 1.02, "Ga2–Cl114": 2.21}}, {"state": "the path's end", "is": "no minimum, but the point to which the atoms were dragged", "energy_eV": 2.65, "lengths_Å": {"Cl114–H113": 1.28, "N14–H113": 3.12, "Ga2–Cl114": 4.1}}, {"state": "the surface after the step", "is": "a minimum", "bonded_neighbours_Å": {"Ga2": "N6 1.81, N22 1.90, N23 1.90", "N14": "Ga10 1.81, Ga19 1.88, Ga18 1.88"}, "bader_charges_e": {"Ga2": 1.55, "N14": -1.59}, "gap_eV": {"r²SCAN+rVV10": 2.66, "HSE06-D3(BJ)": 3.49}, "band_edges_from_the_vacuum_eV": {"r²SCAN+rVV10": {"highest_filled": -5.93, "lowest_empty": -3.26}, "HSE06-D3(BJ)": {"highest_filled": -6.32, "lowest_empty": -2.84}}, "dipole_e_Å": 0.14}, {"state": "the leaving gas", "is": "a molecule of HCl", "lengths_Å": {"Cl114–H113": 1.28}, "stiff_vibrations_per_cm": [2972], "bonded_neighbours_Å": {"H113": "Cl114 1.28", "Cl114": "H113 1.28"}, "bader_charges_e": {"H113": 0.29, "Cl114": -0.29}, "homo_lumo_gap_eV": {"r²SCAN+rVV10": 7.77, "HSE06-D3(BJ)": 8.29}}]}, "structures": {"about": "Positions in Å of the reacting groups and the atoms that hold them, with the vacuum along +z. The slab is periodic in its plane, so two bonded atoms may be printed a cell apart. The minima and saddles are r²SCAN+rVV10's.", "the path's start": "Ga2 4.77 2.69 13.96; N6 4.77 4.54 13.87; Ga10 4.77 -2.58 13.62; N14 4.77 -0.71 13.87; Ga18 3.13 0.00 13.04; Ga19 6.41 0.00 13.04; N22 3.20 1.92 13.00; N23 6.33 1.92 13.00; H113 4.77 -0.38 14.84; Cl114 4.77 1.76 15.97", "the surface after the step": "Ga2 4.77 2.72 13.64; N6 4.77 4.51 13.89; Ga10 4.77 -2.45 13.64; N14 4.77 -0.66 13.89; Ga18 3.18 -0.04 13.09; Ga19 6.35 -0.04 13.09; N22 3.18 1.90 13.00; N23 6.35 1.90 13.00"}, "run_times": ["relaxations with the learned potential PET-MAD and D3(BJ) (114 atoms): 24 s on 8 vCPUs (AMD EPYC).", "search for the step's paths with the learned potential PET-MAD and D3(BJ) (114 atoms): 659 s on 16 vCPUs (Intel Xeon).", "r²SCAN+rVV10 relaxation in our DFT code, with the learned potential PET-MAD choosing the steps, 3 runs (112 to 114 atoms): 64 to 89 s each on 16 vCPUs (AMD EPYC, Intel Xeon).", "r²SCAN+rVV10 single point in our DFT code, with a search for lower electronic states, 6 runs (112 to 114 atoms): 89 to 239 s each on 16 vCPUs (AMD EPYC, Intel Xeon, Intel Xeon 6975P-C).", "r²SCAN+rVV10 search for saddles and their ends in our DFT code, with the learned potential PET-MAD choosing the steps (114 atoms): 1,645 s on 16 vCPUs (Intel Xeon).", "r²SCAN+rVV10 relaxation of a molecule in our DFT code, with the learned potential PET-MAD choosing the steps (2 atoms): 22 s on 8 vCPUs (Intel Xeon).", "r²SCAN+rVV10 single point of a molecule in our DFT code, with a search for lower electronic states (2 atoms): 54 s on 8 vCPUs (Intel Xeon).", "rev-vdW-DF2 single point of a molecule in our DFT code, with a search for lower electronic states (2 atoms): 14 s on 8 vCPUs (AMD EPYC).", "RPBE single point of a molecule in our DFT code, with a search for lower electronic states (2 atoms): 8 s on 8 vCPUs (AMD EPYC).", "HSE06-D3(BJ) single point of a molecule in our DFT code, with a search for lower electronic states (2 atoms): 28 s on 8 vCPUs (Intel Xeon).", "ωB97M-V single point of a molecule in our DFT code, with a search for lower electronic states (2 atoms): 35 s on 8 vCPUs (AMD EPYC).", "rev-vdW-DF2 single point in our DFT code, with a search for lower electronic states, 2 runs (112 to 114 atoms): 65 to 121 s each on 16 vCPUs (AMD EPYC).", "RPBE single point in our DFT code, with a search for lower electronic states, 2 runs (112 to 114 atoms): 74 to 159 s each on 16 vCPUs (AMD EPYC, Intel Xeon).", "HSE06-D3(BJ) single point in our DFT code, with a search for lower electronic states, 2 runs (112 to 114 atoms): 834 to 869 s each on 16 vCPUs (Intel Xeon).", "ωB97M-V single point in our DFT code, with a search for lower electronic states, 2 runs (112 to 114 atoms): 2,310 to 2,883 s each on 16 vCPUs (AMD EPYC).", "r²SCAN+rVV10 force constants by finite differences in our DFT code, 2 runs (112 to 114 atoms): 595 to 776 s each on 16 vCPUs (AMD EPYC).", "r²SCAN+rVV10 force constants by finite differences in our DFT code (2 atoms): 27 s on 8 vCPUs (AMD EPYC)."]}